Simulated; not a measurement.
{"formula": "Sr2Au4Zn3Ga", "space_group": "P-4m2", "property": "relaxed structure and formation energy", "method": {"name": "r²SCAN", "program": "our DFT code", "known_error": "On alloys and other crystals with few anions or none in our tests, it missed measured formation enthalpies by 0.05 eV per atom and volumes by 1.5% on average. Its competing phases and elements may have used any of our builds. Put on one zero, their energies agreed within 0.13 meV per atom in nine of ten, but about one magnetic run in fifty ended in another state."}, "notes": ["A learned potential took the relaxation's first steps, and DFT finished it. No distortion of lower symmetry was looked for, except any that an order of spins or orbitals brings, so the crystal may be unstable against one.", "The values with spin–orbit coupling rest on a further run, with no atom moved. All the others leave it out. In our tests on six compounds, our DFT code and VASP differed by 0.01 eV per atom on average in the coupling's effect on the formation energy.", "The hull is built from a list of measured and predicted phases of these elements, in the same method. Most of those were relaxed by a learned potential and then loosely by DFT, which in a few left the potential's cell as it was.", "In our tests the cohesive energies of 22 transition metals missed by 0.4 eV per atom on average, and a compound carries its elements' errors in proportion.", "The states at the Fermi level are averaged over about 0.1 eV.", "A label such as Au1 counts that element's sites, in the structure's order.", "The formation energy is relative to fcc Sr (ferromagnetic in r²SCAN, unlike the real metal; the moments lower that metal by about 8 meV per Sr atom), fcc Au, hcp Zn and α-Ga.", "Our list of phases has no other structure of this formula, so none was compared."], "values": {"formation_energy_eV_per_atom": -0.575, "energy_above_hull_meV_per_atom": 4, "cohesive_energy_eV_per_atom": 3.03, "band_gap_eV": 0.0, "states_at_fermi_level_per_eV_per_atom": 0.4, "unenhanced_sommerfeld_coefficient_mJ_per_K2_per_mol_of_atoms": 0.93, "density_g_per_cm3": 9.58, "volume_Å3_per_atom": 21.3, "magnetic_order": "none", "formation_energy_with_spin_orbit_eV_per_atom": -0.586, "band_gap_with_spin_orbit_eV": 0.0, "states_at_fermi_level_with_spin_orbit_per_eV_per_atom": 0.41, "dimensions_of_bonding": 3, "is_polar": false, "nearest_neighbours_Å": {"Au–Zn": 2.56, "Au–Ga": 2.62, "Sr–Au": 3.39}, "neighbours": {"Sr": "8 Au (4 at 3.39 and 4 at 3.50 Å), 6 Zn (2 at 3.45 and 4 at 3.47 Å) and 2 Ga at 3.45 Å", "Au1 and Au2": "4 Zn at 2.61 Å, 4 Au at 3.24 Å and 4 Sr at 3.39 Å", "Au3": "3 Zn (1 at 2.56 and 2 at 2.62 Å), 2 Ga at 2.62 Å and 4 Sr at 3.50 Å", "Zn1": "4 Au at 2.62 Å, 4 Ga at 3.24 Å and 4 Sr at 3.45 Å", "Zn2": "5 Au (1 at 2.56 and 4 at 2.61 Å) and 4 Sr at 3.47 Å", "Ga": "4 Au at 2.62 Å, 4 Zn at 3.24 Å and 4 Sr at 3.45 Å"}, "lowest_mixture_of_other_formulas": [{"formula": "SrAu2Zn2", "space_group": "I4/mmm", "share_of_atoms": 0.75, "formation_energy_eV_per_atom": -0.558, "structure_is_from": "OQMD"}, {"formula": "SrAu2Ga2", "space_group": "P4/nmm", "share_of_atoms": 0.25, "formation_energy_eV_per_atom": -0.64, "structure_is_from": "the Materials Project"}], "energy_above_that_mixture_meV_per_atom": 4}, "structure": {"cell": {"a": 4.585, "c": 10.132}, "sites": [["Sr", "2g", 0, 0.5, 0.2462], ["Au", "1a", 0, 0, 0], ["Au", "1b", 0.5, 0.5, 0], ["Au", "2g", 0, 0.5, 0.6248], ["Zn", "1c", 0.5, 0.5, 0.5], ["Zn", "2g", 0, 0.5, 0.877], ["Ga", "1d", 0, 0, 0.5]], "relaxed_in": "r²SCAN", "before_relaxation": {"source": "a calculated one from the Alexandria database", "space_group": "P-4m2", "cell": {"a": 4.657, "c": 10.192}, "sites": [["Sr", "2g", 0, 0.5, 0.245], ["Au", "1a", 0, 0, 0], ["Au", "1b", 0.5, 0.5, 0], ["Au", "2g", 0, 0.5, 0.6236], ["Zn", "1c", 0.5, 0.5, 0.5], ["Zn", "2g", 0, 0.5, 0.8769], ["Ga", "1d", 0, 0, 0.5]]}}, "notes_on_the_results": {"notes": ["No lower state came from starting with parallel spins."]}, "run_times": {"relaxation_and_ground_state": ["The learned potential PET-MAD, first guess at the structure, which DFT may not use (10 atoms): 10 s on 4 vCPUs (Intel Xeon).", "Our DFT code, r²SCAN single point, 5 runs (10 atoms): from 13 s (144 k-points, light settings) to 36 s (432 k-points) on 4 vCPUs (AMD EPYC), summing to 2.0 min.", "Our DFT code, r²SCAN relaxation (10 atoms, 192 k-points, 5 steps): 13 s on 16 vCPUs (AMD EPYC).", "Our DFT code, r²SCAN single point with band energies (10 atoms, 216 k-points, bands at 121 k-points): 20 s on 16 vCPUs (AMD EPYC).", "Our DFT code, r²SCAN single point with density of states (10 atoms, 147 k-points, 1,176-point k-mesh for the density of states): 18 s on 16 vCPUs (AMD EPYC).", "Our DFT code, r²SCAN+SOC single point with density of states (10 atoms, 147 k-points, 1,176-point k-mesh for the density of states): 49 s on 16 vCPUs (AMD EPYC).", "Together these used 35 vCPU-minutes."]}}